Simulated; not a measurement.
{"film": "amorphous InGaZnO₄ of low density (5.24 g/cm³)", "defect": "an oxygen vacancy", "method": "Plane-wave PAW DFT in VASP 6.6.1, with the potentials In_d, Ga_d_GW, Zn, O and H, at 450 eV, in a periodic amorphous cell of about 72 metal atoms, made self-consistent at the one k-point (¼, ¼, ¼). Each run begins with a rough one in PBEsol, which in a charged cell gives a BRMIX warning, as it starts from neutral atoms. Every run is a single point at a structure that r²SCAN relaxed in our DFT code, in a cell that a learned potential had quenched. A defect's structure is a minimum from a search about one site. It needn't be the lowest there, nor its charge the stable one. The cell has one defect for about 100 O, and a uniform background cancels any charge. Its O are matched to the perfect film's by the least movement, which also names any vacant site, and a distance from the defect is from the nearest of that site and its H. r²SCAN and LAK are meta-GGAs, and HSE06 is a screened hybrid. A hyperfine coupling, as ESR or ENDOR sees it, is between the cell's one unpaired electron and a nucleus, with the atoms at rest, scalar relativity and no spin–orbit coupling. It has an isotropic (Fermi contact) part and a dipolar one, and its principal values include both. The core's polarisation is included for O, and left out for the metals. The nuclear g-factors are 5.586 for ¹H, −0.758 for ¹⁷O, 1.231 for ¹¹⁵In, 1.344 for ⁶⁹Ga and 0.350 for ⁶⁷Zn, from PySCF's table. An atom's spin is that within its own sphere, so the atoms' spins add up to less than one, and H's small sphere holds only about 37% of a neutral H atom's. The spread is the share of the atoms over which the spin lies, by the participation ratio of their spins' sizes. The pattern's standard deviation is that in field of all the ESR lines together, resolved splittings included, from the couplings of all the cell's In, Ga and H, taken as those isotopes, over all directions, at a g of 2 and in a much greater field. It isn't one line's width, and where one nucleus gives most of it, ESR may see separate lines. In, Ga and Zn count as bonded to O within 2.65, 2.35 and 2.5 Å, and to H within 2.45, 2.2 and 2.25, and H to O within 1.3.", "film's_making": "The film is modelled by 8 cubic, periodic and stoichiometric cells of 168 atoms, with no surface and no hydrogen of their own. A learned potential cooled each from a melt, at 10 K/ps from 1,900 to 700 K, in a swollen box that it then released, which left it less dense, with wider voids. r²SCAN relaxed the cells to zero pressure, though a cube keeps a shear stress of about 1 GPa, and aged them: it put a vacancy (neutral, and +2) or a proton at each O, or a hydride beside each metal atom, relaxed, undid that and relaxed again, and kept any form that was over 0.04 eV lower with no O–O or metal–metal bond. A wider search can still find lower ones. A sputtered or ALD film isn't made so, and its structure may differ.", "known_errors": "Such a form is almost never the stable one, and many sites have none. Of about 2,100, 99% lay over the mean of the two neighbouring charges in HSE06, and a neutral H atom by 1.7 to 3.2 eV. In eight small radicals in r²SCAN, each element's largest principal values were on average within 3% of those of PySCF with all electrons. In another, whose spin lies in a p orbital of O, r²SCAN's isotropic part there was 50% too large, and HSE06's 4%. At a Zn with spin in its d shell, the core's term that is left out can exceed the isotropic coupling. In six defects' cells in r²SCAN, four k-points moved the largest isotropic coupling by at most 3%, though in three the gap closed, so a larger cell, which wasn't tried, might not hold the electron so. LAK's and HSE06's values are at r²SCAN's structure, and would differ at their own. No second code has repeated a film.", "lab_check": "Against the largest principal values at ten nuclei, of interstitial Zn in ZnSe, H in CaF₂, muonium in MgO and the radicals ZnH, GaO and InO, HSE06's median miss was 5%, with eight within 30%, which passes our bars of 15% and three quarters. r²SCAN's was 5%, and LAK's 6%. But the only Ga and In among them, in GaO and InO, were 46 and 68% too small in HSE06, 30 and 44% in r²SCAN, and 10 and 12% in LAK. We found no measured coupling of a vacancy, or in a film.", "series": "Hyperfine couplings: oxygen vacancies in amorphous InGaZnO₄ of low density (5.24 g/cm³)", "cell": {"name": "cell 7, site 77", "atoms_with_no_defect": "In24 Ga24 Zn24 O96", "side_Å": 13.43, "film's_density_g/cm³": 5.24}, "charge": "+1", "metals_about_the_vacant_site_in_the_perfect_film": "InGaZn", "atoms_within_4_Å_of_the_defect_or_described_below,_by_their_numbers_in_this_cell,_xyz_in_Å": "the vacant site: 0.00 0.00 0.00; Ga 36: 1.18 -1.04 0.04; Zn 57: -1.13 -1.72 -1.14; O 119: 0.59 -2.59 -0.93; O 103: 1.11 -2.09 1.55; O 97: 2.78 -0.28 -0.57; O 83: -1.43 -0.63 -2.62; O 118: -0.76 2.73 1.24; O 146: 0.79 2.30 -2.07; In 6: -0.64 3.17 -0.75; Zn 63: -0.98 1.23 -2.94; Zn 55: 2.65 1.67 -1.29; O 157: -2.58 -2.38 -0.13; O 94: -0.70 -0.03 3.45; O 132: 1.97 0.68 2.87; O 126: -2.20 2.22 -1.73; Zn 60: -0.53 1.84 3.05; Zn 50: 3.24 0.78 1.46; O 72: 2.72 2.43 0.56; In 18: 1.19 -1.15 3.38; O 147: -3.61 0.61 1.08; Zn 71: 0.50 -3.79 0.77; Ga 30: 3.88 -1.40 -1.62; In 3: 1.56 4.20 -2.57", "electrons": "one more than O²⁻, OH⁻, H⁻ and H₂ need", "spin's_spread": {"r²SCAN": 0.029, "LAK": 0.03, "HSE06": 0.025}, "atom_with_the_most_spin_in_its_sphere": {"r²SCAN": "Ga 36", "LAK": "Ga 36", "HSE06": "Ga 36"}, "nuclei,_which_are_any_H_and_the_atoms_with_the_most_spin_or_contact_density": [{"nucleus": "⁶⁹Ga of atom 36", "neighbours": "O at 1.84, 1.88 and 1.91 Å; nearest metal Zn at 2.68 Å", "from_the_defect_Å": 1.57, "in_the_perfect_film": "O at 1.83, 1.83, 1.84 and 1.92 Å; nearest metal Zn at 2.71 Å", "moved_from_there_Å": 0.26, "spin_in_s,_p_and_d": {"r²SCAN": "0.128 0.112 0.007", "LAK": "0.131 0.109 0.005", "HSE06": "0.136 0.115 0.010"}, "isotropic_coupling_MHz": {"r²SCAN": 2501, "LAK": 2588, "HSE06": 2630}, "principal_values_MHz": {"r²SCAN": [2427, 2432, 2645], "LAK": [2510, 2515, 2738], "HSE06": [2551, 2557, 2782]}}, {"nucleus": "¹⁷O of atom 119", "neighbours_(and_how_many_O_each_metal_has)": "Ga at 1.91 Å (3 O), Zn at 1.92 Å (4 O), Zn at 1.94 Å (3 O), Zn at 2.09 Å (4 O)", "from_the_defect_Å": 2.81, "in_the_perfect_film": "Zn at 1.90 Å (4 O), Ga at 1.92 Å (4 O), Zn at 2.02 Å (4 O), Zn at 2.04 Å (4 O)", "moved_from_there_Å": 0.05, "spin_in_s,_p_and_d": {"r²SCAN": "0.007 0.061 0.000", "LAK": "0.007 0.063 0.000", "HSE06": "0.008 0.062 0.000"}, "isotropic_coupling_MHz": {"r²SCAN": -66.9, "LAK": -67.8, "HSE06": -71.3}, "principal_values_MHz": {"r²SCAN": [-54.2, -54.4, -92.0], "LAK": [-55.8, -56.0, -91.6], "HSE06": [-58.1, -58.6, -97.3]}}, {"nucleus": "¹⁷O of atom 103", "neighbours_(and_how_many_O_each_metal_has)": "Ga at 1.84 Å (3 O), Zn at 1.97 Å (4 O), In at 2.07 Å (5 O)", "from_the_defect_Å": 2.83, "in_the_perfect_film": "Ga at 1.83 Å (4 O), Zn at 1.99 Å (4 O), In at 2.07 Å (5 O)", "moved_from_there_Å": 0.22, "spin_in_s,_p_and_d": {"r²SCAN": "0.006 0.062 0.000", "LAK": "0.006 0.065 0.000", "HSE06": "0.006 0.060 0.000"}, "isotropic_coupling_MHz": {"r²SCAN": -51.1, "LAK": -52.0, "HSE06": -50.7}, "principal_values_MHz": {"r²SCAN": [-37.8, -38.7, -76.7], "LAK": [-39.4, -40.0, -76.7], "HSE06": [-37.3, -38.5, -76.4]}}, {"nucleus": "⁶⁷Zn of atom 57", "neighbours": "O at 1.87, 1.88 and 1.94 Å; nearest metal Ga at 2.68 Å", "from_the_defect_Å": 2.35, "in_the_perfect_film": "O at 1.91, 1.92, 1.98 and 2.04 Å; nearest metal Ga at 2.71 Å", "moved_from_there_Å": 0.38, "spin_in_s,_p_and_d": {"r²SCAN": "0.001 0.009 0.012", "LAK": "0.000 0.008 0.013", "HSE06": "0.003 0.010 0.011"}, "isotropic_coupling_MHz": {"r²SCAN": 5.2, "LAK": -0.9, "HSE06": 9.3}, "principal_values_MHz": {"r²SCAN": [1.1, 2.2, 12.2], "LAK": [-4.3, -5.2, 6.7], "HSE06": [5.3, 6.2, 16.3]}}, {"nucleus": "⁶⁹Ga of atom 30", "neighbours": "O at 1.82, 1.84, 1.87 and 1.89 Å; nearest metal Ga at 3.14 Å", "from_the_defect_Å": 4.43, "in_the_perfect_film": "O at 1.83, 1.84, 1.84 and 1.87 Å; nearest metal Ga at 3.08 Å", "moved_from_there_Å": 0.13, "spin_in_s,_p_and_d": {"r²SCAN": "0.004 0.004 0.001", "LAK": "0.004 0.004 0.001", "HSE06": "0.004 0.004 0.001"}, "isotropic_coupling_MHz": {"r²SCAN": 86.5, "LAK": 76.7, "HSE06": 77.3}, "principal_values_MHz": {"r²SCAN": [83.2, 83.8, 92.5], "LAK": [73.3, 73.8, 83.0], "HSE06": [74.0, 74.5, 83.3]}}, {"nucleus": "⁶⁷Zn of atom 71", "neighbours": "O at 1.97, 1.99, 2.02 and 2.09 Å; nearest metal Ga at 2.92 Å", "from_the_defect_Å": 3.9, "in_the_perfect_film": "O at 1.99, 2.00, 2.02 and 2.03 Å; nearest metal Ga at 2.87 Å", "moved_from_there_Å": 0.07, "spin_in_s,_p_and_d": {"r²SCAN": "0.004 0.000 0.003", "LAK": "0.003 0.000 0.003", "HSE06": "0.004 0.000 0.002"}, "isotropic_coupling_MHz": {"r²SCAN": 16.0, "LAK": 13.3, "HSE06": 15.5}, "principal_values_MHz": {"r²SCAN": [15.4, 16.1, 16.7], "LAK": [12.6, 13.3, 13.8], "HSE06": [14.9, 15.4, 16.0]}}, {"nucleus": "¹¹⁵In of atom 3", "neighbours": "O at 2.07, 2.11, 2.22, 2.22 and 2.29 Å; nearest metal Ga at 2.79 Å", "from_the_defect_Å": 5.17, "in_the_perfect_film": "O at 2.09, 2.09, 2.16, 2.20 and 2.35 Å; nearest metal Ga at 2.84 Å", "moved_from_there_Å": 0.26, "spin_in_s,_p_and_d": {"r²SCAN": "0.002 0.001 0.000", "LAK": "0.002 0.001 0.000", "HSE06": "0.002 0.001 0.000"}, "isotropic_coupling_MHz": {"r²SCAN": 68.4, "LAK": 57.8, "HSE06": 50.3}, "principal_values_MHz": {"r²SCAN": [67.6, 67.7, 69.9], "LAK": [56.9, 56.9, 59.5], "HSE06": [49.6, 49.7, 51.7]}}], "ESR_pattern's_standard_deviation_mT": {"whole": {"r²SCAN": 100.5, "LAK": 103.8, "HSE06": 105.4}, "without_the_nucleus_that_adds_most": {"r²SCAN": 9.9, "LAK": 8.1, "HSE06": 7.3}}, "run_times": ["r²SCAN single point with spin, and hyperfine couplings, in VASP (167 atoms): 1,890 s on 16 vCPUs (AMD EPYC).", "LAK single point with spin, and hyperfine couplings, in VASP (167 atoms): 3,382 s on 16 vCPUs (AMD EPYC).", "HSE06 single point with spin, and hyperfine couplings, in VASP (167 atoms): 3,625 s on 32 vCPUs (AMD EPYC)."]}